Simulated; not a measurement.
{"formula": "MnTiO3", "space_group": "P-1", "property": "magnetocrystalline anisotropy and orbital moments", "method": {"name": "r²SCAN with spin–orbit coupling, in the projected form, by second variation", "program": "dft", "known_error": "On insulators with first-row d³ or high-spin d⁵ ions in our tests, it missed the measured anisotropy by up to 0.35 meV per magnetic atom. On eight of those in the DFT code, second variation missed by up to 0.13 meV, which was half of that crystal's measured value, and gave the wrong sign for one with a tiny anisotropy. r²SCAN has no unique form for spins that can tilt. On 60 random magnets with small cells, in the DFT code but with older PAW data and coarser k-meshes, the spin–orbit part in its multicollinear form, which we trust less, differed from the projected form's by a median of 21%, and had the other sign for 6. In the projected form, second variation came within 10% of self-consistent runs for 56 of the 58 of those that had both."}, "notes": ["Spin–orbit coupling is added to the collinear state by second variation. In r²SCAN the spin moments within atomic spheres are Mn ±4.04 μB. This calculation leaves out the U, so its moments and gap differ from the ground state's. Without spin–orbit coupling, and on a rough k-mesh, the gap is about 1.6 eV.", "The anisotropy is for 0 K, and includes the dipolar energy.", "The remaining notes are on the crystal's structure and ground state.", "In our tests on oxides of divalent Mn or Ni, the gap in r²SCAN with a U was mostly too narrow, by up to 1.8 eV.", "r²SCAN+U can choose the wrong magnetic order, or give one to a crystal that really has none."], "caution": "The crystal's structure or ground state is in some doubt; see the notes after the results.", "values": {"anisotropy_constant_MJ_per_m3": 0.053, "anisotropy_energy_meV_per_magnetic_atom": 0.019, "easy_axis": "[−0.02 −0.47 1]", "hard_axis": "[1 −0.13 −0.11]", "direction_is_clear_of_the_known_error": false}, "structure": {"cell": {"a": 3.028, "b": 6.004, "c": 6.659, "alpha": 106.6, "beta": 90.33, "gamma": 104.31}, "sites": [["Mn", "2i", 0.1348, 0.2798, 0.3271], ["Ti", "2i", 0.3533, 0.7069, 0.1827], ["O", "2i", 0.0479, 0.0923, 0.8083], ["O", "2i", 0.282, 0.5692, 0.8673], ["O", "2i", 0.3491, 0.693, 0.4552]], "relaxed_in": "r²SCAN+U (U = 1.7 eV on Mn and 1.4 eV on Ti)", "starting_structure": "a calculated one from the Alexandria database"}, "ground_state": {"method": "r²SCAN+U", "program": "dft", "energy_above_hull_meV_per_atom": 61, "magnetic_order": "antiferromagnetic"}, "notes_on_the_results": {"notes": ["In the calculated order, spins are opposed in all of the Mn–Mn pairs at 3.03 Å and in all at 3.25 Å. The real crystal's pattern can be another.", "The easiest direction comes out as [−0.02 −0.47 1]. Spins along [1 0.98 0.52] cost 0.0186 meV per magnetic atom more, and along [1 −0.13 −0.11], the hardest, 0.1412. The barrier between the first two is K = 0.053 MJ/m³. K is less than semilocal functionals usually miss by in an insulator, so which direction is easier isn't settled.", "In meV per magnetic atom, the energy along [1 0.98 0.52] less that along [−0.02 −0.47 1] is made of +0.0224 from spin–orbit coupling in second variation and −0.0039 from the dipolar fields between the atoms (without a sample's shape). Half the change in each element's spin–orbit energy is Mn +0.0158, Ti +0.0080, O −0.0014. That splits what two elements cause together equally between them, and would add up to the first part if second order were exact.", "Orbital moments projected on orthogonalised (Löwdin) atomic orbitals are all under 0.002 μB.", "The dipolar part is summed over the spin density of the run without spin–orbit coupling. It leaves out each atom's field on itself, taking an atom to be all the points that lie nearest to it. With touching spheres as the atoms, it would be −0.0013 meV per magnetic atom, in place of −0.0039.", "In its projected form, r²SCAN sees the spin density only along the direction that is being tested, so a tilt of the spins away from that direction has no exchange field.", "The finest k-mesh has 384 points, with a smearing of 0.05 eV. The directions are compared by their free energies at that smearing. The PAW data and the cutoff, of 594 eV, are the defaults of the DFT code.", "The remaining notes are on the crystal's structure and ground state.", "The crystal lies 61 meV per atom above another structure of this formula, a measured one (COD 9007384) in space group R-3."]}, "run_times": {"this_property": ["r²SCAN single point (20 atoms, 48 k-points, spin-polarised): 37 s on 4 vCPUs (Intel Xeon).", "NumPy and SciPy, dipolar sum over the spin density: 15 s on 4 vCPUs (Intel Xeon).", "r²SCAN single point with force-theorem magnetic anisotropy, continued from the converged state (20 atoms, 48 k-points, 384-point k-mesh for the non-self-consistent bands, spin-polarised): 12 min on 4 vCPUs (Intel Xeon).", "Together these used 51 vCPU-minutes."]}}